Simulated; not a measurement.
{"film": "hydrogenated amorphous silicon carbonitride (SiCN:H) with 21% H", "guest": "Cu", "method": "Plane-wave PAW DFT in our DFT code, at Γ, in fixed periodic cells with one added atom of the guest. Many starts were proposed by a learned potential, and r²SCAN found every structure here, with a cutoff of 330 eV, coarse grids and a held total spin. Energies are single points at those structures, with a free spin and the program's search for lower electronic states, in r²SCAN, r²SCAN+rVV10 and PBEsol at 570 eV, and in HSE06 and DD-PBE0 at 510 eV. (The cutoffs are smooth, and the program's warnings quote their upper ends, 10% higher.) Another method may prefer another site, spin or path than r²SCAN's. DD-PBE0 is PBE0 with 1/ε∞ of exact exchange, here 0.23. A full shell with a wide gap was tested for a magnetic state only in r²SCAN. There is no spin–orbit coupling, and no thermal or zero-point term. A cell's highest filled and lowest empty Kohn–Sham levels are given where they lie at the guest, shifted for its images, which can put them outside the gap.", "cells": "The film is modelled by 5 periodic cells, with no surface, which were chosen from 12 for a low energy and a wide gap. Each was built from chosen groups, with no dangling bond, by Wooten, Winer and Weaire's bond switching on our own rough springs, at a chosen 2.35 g/cm³, so its chemistry is assumed, and a deposited film has more defects. The learned potential PET-MAD-S 1.6 then relaxed each, with or without a brief anneal, and kept whichever of 60 or more local disturbances lowered it, and r²SCAN+rVV10 relaxed it to zero stress. This record uses 2 of them. Once relaxed, the first has one twofold N.", "check_against_measurements": "We found no measured energy of solution or charge level to check these against. Ten ions' bonds in silica, two silicate glasses and As₂Se₃ were a mean of 3.7% from those in X-ray absorption, and mostly too long, which missed our mark of 3%. The measured ions have compensating charges nearby, which these lack, and six are in a glass of another composition.", "known_errors": "Cells scatter by a median 0.14 eV, and in 10 trials another seed's first search moved the stablest energy by a mean of 0.15 eV (each about 6% of a typical one), and at worst by 0.65 eV. In cells four times as large, 9 energies at charge +1 moved by a mean of 0.02 eV (about 1%), 16 at +2 by 0.10 eV (2%), and 10 at higher charges by 0.25 eV (5%), and at worst by 0.53 eV. About a tenth of charged sites have a potential that is centred away from the guest, and can be further off. VASP's r²SCAN, at the same structures, differed from 21 energies of solution by a mean of 0.04 eV (1.5%). A search twice as hard found a site over 0.1 eV lower for 16 of 81 charges, and ended that much higher for 3. Real films have rarer and deeper sites, and other defects, than a few small cells do, and their density may differ.", "film_alone": {"atoms_in_a_cell": {"Si": 46, "N": 32, "C": 26, "H": 28}, "density_g_per_cm3": 2.51, "r²SCAN_permittivity_at_Γ_as_a_median_of_three_cells": {"static": 7.48, "optical": 4.29}, "gap_at_Γ_eV": {"r²SCAN": 3.16, "r²SCAN+rVV10": 3.14, "PBEsol": 2.68, "HSE06": 3.91, "DD-PBE0": 4.5}, "flaws_summed_over_these_cells": {"N with 2 bonds": 1, "C with 5 bonds": 1, "Si with 5 bonds": 1, "N with 4 bonds": 1}}, "definitions": "An energy of solution is that of moving one atom from its own crystal (fcc Cu, relaxed in each semilocal method on a dense mesh), or from the vacuum, to the lowest site found in a cell. Any electrons go to or from the middle of that method's gap. A real contact sets another Fermi level, and each eV higher adds the charge × 1 eV, so a negative energy needn't mean that the metal dissolves. A charge is the whole cell's, and needn't be the guest's oxidation state. Its images are corrected by Kumagai and Oba's scheme. Charges from −1 to +2 were tried. A learned potential relaxed over 100 starts in a cell, in its voids and its bonds, and at each charge r²SCAN relaxed the lowest few and some others. In cell 1 r²SCAN also started from low sites found there for Ag. The guest replaces no atom, so a slow reaction with the film could end lower. A charge has values only if r²SCAN leaves no loose electron, hole or spin in the film in at least half of the cells, though the film's own bonds may take up or give a pair of electrons. A level under 0 or over the gap lies in a band. Two of the film's atoms count as bonded up to 0.33 Å over their covalent radii's sum, unless both are Si, Ge, B or P and they share two or more N, O or C neighbours. A bond is listed as broken or made only if their distance also changes by over 0.5 Å, and a metal's contacts with metals, Si or Ge aren't listed.", "stablest_charge_at_mid-gap": {"r²SCAN": "−1", "r²SCAN+rVV10": "−1", "PBEsol": "−1", "HSE06": "−1", "DD-PBE0": "−1"}, "its_mean_energy_of_solution_eV": {"from_its_crystal": {"r²SCAN": 0.18, "r²SCAN+rVV10": 0.12, "PBEsol": 0.31}, "from_the_free_atom": {"r²SCAN": -3.72, "r²SCAN+rVV10": -4.01, "PBEsol": -3.76, "HSE06": -2.72, "DD-PBE0": -2.77}}, "references'_moments_μB": {"the_free_atom": 1.0}, "mean_charge_levels_over_the_valence_edge_eV": {"r²SCAN": {"+2/+1": -0.53, "+1/−1": 1.09}, "r²SCAN+rVV10": {"+2/+1": -0.54, "+1/−1": 1.1}, "PBEsol": {"+2/+1": -0.57, "+1/−1": 0.96}, "HSE06": {"+2/+1": 0.01, "+1/−1": 1.64}, "DD-PBE0": {"+2/+1": 0.27, "+1/−1": 1.93}}, "methods_agree_on": {"the_stablest_charge": true, "the_sign_from_its_crystal": true, "the_sign_from_the_free_atom": true}, "by_charge": {"−1": {"mean_from_its_crystal_eV": {"r²SCAN": 0.18, "r²SCAN+rVV10": 0.12, "PBEsol": 0.31}, "mean_from_the_free_atom_eV": {"r²SCAN": -3.72, "r²SCAN+rVV10": -4.01, "PBEsol": -3.76, "HSE06": -2.72, "DD-PBE0": -2.77}, "r²SCAN_lowest_sites": {"cell 1": {"from_its_crystal_eV": 0.12, "charge_correction_in_that_eV": 0.21, "film's_bonds_changed": {"broken": {"Si–N": 2, "Si–C": 1}, "made": {"Si–C": 1, "Si–N": 2}}, "neighbours_Å": "H 1.86, N 1.94, N 1.97", "cell's_moment_μB": 0, "highest_filled_level": {"over_the_film's_valence_edge_eV": 1.32, "share_on_the_guest": 0.53}, "atoms_within_3.6_Å_of_the_guest_xyz": "H -1.51 0.19 -1.08; N -0.45 -1.83 0.48; N 0.57 1.85 -0.34; H -1.13 -1.33 -1.53; H -0.15 -0.26 2.34; Si 1.43 1.68 -1.85; C 0.38 0.41 -2.84; Si 0.50 2.72 1.12; H -2.75 -0.70 1.04; Si -2.11 -2.00 0.90; Si -1.55 0.96 -2.45; H 3.03 -0.30 -0.48; N -0.89 -2.08 -2.20; H 2.08 1.20 2.06; N -0.81 -0.56 3.04; N 1.39 1.87 2.36; Si 0.54 -3.23 0.60; Si 0.61 -1.41 -3.20"}, "cell 2": {"from_its_crystal_eV": 0.24, "charge_correction_in_that_eV": 0.23, "film's_bonds_changed": {"broken": {"Si–N": 1, "Si–C": 1}}, "neighbours_Å": "H 1.71, C 2.07, Si 2.21, Si 2.31", "guest's_Bader_charge_e": 0.16, "cell's_moment_μB": 0, "highest_filled_level": {"over_the_film's_valence_edge_eV": 1.35, "share_on_the_guest": 0.2}, "lowest_empty_level": {"over_the_film's_valence_edge_eV": 3.2, "share_on_the_guest": 0.2}, "atoms_within_3.6_Å_of_the_guest_xyz": "H -0.99 0.90 -1.06; C 1.65 -0.93 0.84; Si -1.37 -1.05 1.39; Si 2.15 -0.34 -0.76; H 0.11 0.66 2.43; H -2.13 1.56 0.78; Si -0.97 0.67 -2.60; Si 0.79 -2.60 0.95; N -0.05 -2.84 -0.58; N 1.96 -1.57 -1.94; N 0.70 0.88 -3.02; H 1.28 2.42 1.72; N -0.90 -1.01 -2.96; H -0.45 2.45 2.13; Si 2.05 -0.34 2.58; N 0.80 0.66 3.18; H -3.21 0.97 -0.46; C -0.43 -2.50 2.25; N -2.67 -2.13 0.64; C -3.06 1.76 0.26; Si 0.95 -1.01 -3.28; C 3.31 1.08 -0.92"}}}, "0": {"mean_from_its_crystal_eV": {"r²SCAN+rVV10": 0.69, "PBEsol": 0.8}, "mean_from_the_free_atom_eV": {"r²SCAN": -3.16, "r²SCAN+rVV10": -3.45, "PBEsol": -3.27, "HSE06": -2.39, "DD-PBE0": -2.42}, "r²SCAN_lowest_sites": {"cell 1": {"film's_bonds_changed": {"broken": {"Si–H": 2, "Si–N": 2, "Si–C": 1}, "made": {"Si–C": 1, "Si–Si": 1, "Si–N": 2, "N–H": 1}}, "neighbours_Å": "H 1.53, C 2.10, N 2.23, N 2.38", "cell's_moment_μB": 1.0, "atoms_within_3.6_Å_of_the_guest_xyz": "H 0.03 1.46 0.46; C 1.34 -1.60 -0.21; N -1.41 -0.46 -1.67; N -1.18 -1.66 1.24; H -2.09 0.24 -1.37; H 2.19 1.32 -0.44; H -2.58 0.52 0.50; Si -0.09 -2.66 0.33; Si 2.00 -0.68 -1.78; H -1.41 1.52 1.99; Si 2.85 -0.68 0.48; Si -2.75 -0.89 0.85; Si -0.50 0.46 -2.96; C 2.90 0.60 -0.83; H 2.07 0.88 2.16; Si -2.21 -2.06 -1.47; H 0.40 3.02 1.58; N -0.92 -3.14 -1.06; C 2.74 0.03 2.11; H 2.00 2.38 -1.77; C 1.33 0.07 -3.33"}, "cell 2": {"from_its_crystal_eV": 0.58, "film's_bonds_changed": {"broken": {"Si–N": 1, "Si–C": 1}}, "neighbours_Å": "H 1.67, C 2.05, Si 2.28, Si 2.38", "guest's_Bader_charge_e": 0.24, "cell's_moment_μB": 1.0, "guest's_Hirshfeld_moment_μB": 0.2, "lowest_empty_level": {"over_the_film's_valence_edge_eV": 1.19, "share_on_the_guest": 0.2}, "atoms_within_3.6_Å_of_the_guest_xyz": "H -1.01 0.86 -1.02; C 1.61 -0.90 0.90; Si -1.30 -1.15 1.48; Si 2.24 -0.38 -0.71; H 0.17 0.70 2.49; H -2.07 1.57 0.85; Si -0.94 0.64 -2.57; N 0.00 -2.86 -0.53; Si 0.85 -2.63 1.00; N 0.75 0.85 -2.93; N 2.01 -1.59 -1.87; N -0.85 -1.04 -2.92; H 1.35 2.40 1.76; H -3.15 0.96 -0.40; H -0.36 2.48 2.20; Si 2.09 -0.33 2.64; N -2.58 -2.13 0.67; N 0.85 0.67 3.25; C -0.36 -2.54 2.30; C -3.00 1.75 0.32; Si 1.00 -1.04 -3.23"}}}, "+1": {"mean_from_its_crystal_eV": {"r²SCAN": 1.15, "r²SCAN+rVV10": 1.06, "PBEsol": 1.09}, "mean_from_the_free_atom_eV": {"r²SCAN": -2.75, "r²SCAN+rVV10": -3.07, "PBEsol": -2.99, "HSE06": -2.1, "DD-PBE0": -2.13}, "r²SCAN_lowest_sites": {"cell 1": {"from_its_crystal_eV": 0.77, "charge_correction_in_that_eV": 0.17, "film's_bonds_changed": {"broken": {"Si–N": 2, "Si–C": 4}, "made": {"Si–N": 3, "Si–C": 2, "Si–Si": 1}}, "neighbours_Å": "C 2.05, N 2.15, N 2.33, Si 2.35, Si 2.71", "guest's_Bader_charge_e": 0.48, "cell's_moment_μB": 0, "lowest_empty_level": {"over_the_film's_valence_edge_eV": 2.03, "share_on_the_guest": 0.2}, "atoms_within_3.6_Å_of_the_guest_xyz": "C -1.56 0.60 -1.19; N 1.21 -0.82 1.58; N 1.16 1.33 -1.52; Si -0.40 -0.96 2.11; Si -0.51 2.02 -1.68; Si -1.95 -1.81 0.54; N 0.14 -1.34 -2.43; Si -1.50 -0.91 -2.22; N 1.72 1.97 1.14; N -1.34 0.42 2.49; N 1.31 -2.68 -0.28; Si 1.36 -0.13 -2.69; Si 2.06 0.62 2.20; Si 0.11 -2.81 -1.46; C -1.70 -2.52 -1.07; Si 2.16 2.42 -0.51; N -1.24 -2.36 1.95; H 1.26 2.75 1.60; N -3.29 -0.82 0.74; Si -3.05 0.57 1.82"}, "cell 2": {"from_its_crystal_eV": 1.53, "charge_correction_in_that_eV": 0.21, "film's_bonds_changed": "none", "neighbours_Å": "N 1.96, N 1.99, N 2.02", "guest's_Bader_charge_e": 0.6, "cell's_moment_μB": 0, "highest_filled_level": {"over_the_film's_valence_edge_eV": -0.0, "share_on_the_guest": 0.62}, "atoms_within_3.6_Å_of_the_guest_xyz": "N -1.50 0.67 1.07; N -0.44 -0.73 -1.80; N 1.86 0.77 -0.18; H -1.20 0.82 2.04; H 2.38 0.62 0.68; H 2.14 -1.41 0.74; Si -1.55 2.28 0.24; Si -0.53 -2.47 -1.15; Si -1.42 0.65 -2.43; N 0.07 2.91 -0.16; Si 2.58 -0.40 -1.35; N 2.51 -1.66 -0.17; Si 1.72 2.45 -0.56; Si -3.03 -0.33 1.03; C -2.29 1.97 -1.44; N -0.75 -3.23 0.46; Si 0.41 -0.57 -3.42; H 1.04 -1.69 2.95; N -3.49 -0.32 -0.63"}}}, "+2": {"mean_from_its_crystal_eV": {"r²SCAN": 3.25, "r²SCAN+rVV10": 3.17, "PBEsol": 3.0}, "mean_from_the_free_atom_eV": {"r²SCAN": -0.64, "r²SCAN+rVV10": -0.96, "PBEsol": -1.08, "HSE06": -0.15, "DD-PBE0": -0.16}, "r²SCAN_lowest_sites": {"cell 1": {"from_its_crystal_eV": 3.09, "charge_correction_in_that_eV": 0.67, "film's_bonds_changed": {"broken": {"Si–H": 2, "Si–N": 2, "Si–C": 1}, "made": {"Si–C": 1, "Si–Si": 1, "Si–N": 2, "N–H": 1}}, "neighbours_Å": "H 1.50, C 2.05, N 2.12, N 2.31", "cell's_moment_μB": 1.0, "guest's_Hirshfeld_moment_μB": 0.53, "lowest_empty_level": {"over_the_film's_valence_edge_eV": -0.46, "share_on_the_guest": 0.47}, "atoms_within_3.6_Å_of_the_guest_xyz": "H -0.38 1.41 0.32; C 1.29 -1.57 -0.27; N -1.33 -0.35 -1.61; N -1.18 -1.58 1.19; H -2.02 0.36 -1.33; H 2.13 1.36 -0.44; Si -0.14 -2.65 0.29; H -2.60 0.61 0.52; Si 1.99 -0.65 -1.85; Si 2.84 -0.67 0.44; H -1.42 1.66 2.03; C 2.83 0.63 -0.86; Si -2.80 -0.80 0.84; H 2.00 0.92 2.13; Si -0.50 0.53 -3.00; Si -2.23 -1.96 -1.45; C 2.67 0.07 2.06; N -0.96 -3.10 -1.12"}, "cell 2": {"from_its_crystal_eV": 3.41, "charge_correction_in_that_eV": 0.8, "film's_bonds_changed": "none", "neighbours_Å": "N 1.96, N 1.96, N 1.97", "guest's_Bader_charge_e": 0.78, "cell's_moment_μB": 1.0, "guest's_Hirshfeld_moment_μB": 0.3, "atoms_within_3.6_Å_of_the_guest_xyz": "N -1.52 0.64 1.06; N 1.82 0.71 -0.21; N -0.48 -0.75 -1.75; H 2.34 0.57 0.66; H -1.22 0.77 2.03; H 2.14 -1.44 0.76; Si -1.59 2.27 0.25; Si -0.57 -2.55 -1.14; N 0.04 2.86 -0.17; Si -1.45 0.64 -2.41; Si 2.57 -0.47 -1.36; Si 1.69 2.42 -0.58; N 2.48 -1.71 -0.16; Si -3.07 -0.37 1.04; C -2.33 1.94 -1.43; N -0.77 -3.27 0.47; Si 0.37 -0.61 -3.42; H 1.02 -1.72 2.93; N -3.52 -0.36 -0.62"}}}}, "doubts": ["Some of these results are doubtful; see the notes after them."], "notes_on_the_results": {"doubts": ["No lower charge than the stablest was tried.", "At charge −1 in cell 1, the guest binds to or undoes a flaw of the cell's own (N with 2 bonds), which may hold some of the charge, and may be rarer in a real film.", "At charge −1 in cell 1, the film ends 0.92 eV lower in r²SCAN once the guest is taken out again, and that gain isn't counted.", "At charge −1 in cell 2, the guest binds to or undoes a flaw of the cell's own (N with 4 bonds), which may hold some of the charge, and may be rarer in a real film.", "At charge 0 in cell 1, in r²SCAN, r²SCAN+rVV10, PBEsol, HSE06 and DD-PBE0, much of the spin lies in the film, away from the guest.", "At charge 0 in cell 1, the guest binds to or undoes a flaw of the cell's own (N with 2 bonds), which may hold some of the charge, and may be rarer in a real film.", "At charge 0 in cell 1, the film ends 2.12 eV lower in r²SCAN once the guest is taken out again, and that gain isn't counted.", "At charge 0 in cell 2, the guest binds to or undoes a flaw of the cell's own (N with 4 bonds), which may hold some of the charge, and may be rarer in a real film.", "At charge +1 in cell 1, the guest binds to or undoes a flaw of the cell's own (C with 5 bonds, N with 2 bonds), which may hold some of the charge, and may be rarer in a real film.", "At charge +1 in cell 1, a site that was lower only by the film's own settling was passed over.", "At charge +1 in cell 1, the film ends 1.39 eV lower in r²SCAN once the guest is taken out again, and that gain isn't counted.", "At charge +1, the cells' sites rank quite differently in HSE06 than in r²SCAN, so the mean there is probably too high, and its levels unsure.", "At charge +2 in cell 1, the guest binds to or undoes a flaw of the cell's own (N with 2 bonds), which may hold some of the charge, and may be rarer in a real film.", "At charge +2 in cell 1, the charge may only just stay at the guest, as it didn't in the search's first look, which can have been at another site.", "At charge +2 in cell 1, the film ends 2.68 eV lower in r²SCAN once the guest is taken out again, and that gain isn't counted."]}, "run_times": ["the guest's starting places, by geometry alone, 2 runs: 12 s each on 4 vCPUs (AMD EPYC).", "relaxations with a learned potential, and not DFT, 16 runs (133 atoms): 5 to 29 s each on one shared H100.", "relaxations at each charge, in r²SCAN at the searches' cutoff, in our DFT code, 2 runs (133 atoms): 92 to 94 s each on one H200.", "relaxations at each charge, in r²SCAN at the searches' cutoff, in our DFT code, 5 runs (133 atoms): 54 to 975 s each on 4 vCPUs (AMD EPYC 9755, Intel Xeon).", "relaxations of the film with the guest taken out, in r²SCAN at the searches' cutoff, in our DFT code, 6 runs (132 atoms): 151 to 1,310 s each on 4 vCPUs (AMD EPYC, AMD EPYC 9755, Intel Xeon).", "single points in r²SCAN, with the search for lower states, in our DFT code, 5 runs (132 atoms): 73 to 215 s each on 8 vCPUs (AMD EPYC 9755).", "single points in r²SCAN, then r²SCAN+rVV10, then PBEsol, with the search for lower states, in our DFT code, 10 runs (132 to 133 atoms): 62 to 635 s each on 8 vCPUs (AMD EPYC, AMD EPYC 9755, Intel Xeon).", "single points in HSE06, then DD-PBE0, with the search for lower states, in our DFT code, 9 runs (132 to 133 atoms): 12 to 46 s each on one H200.", "single points in HSE06, then DD-PBE0, with the search for lower states, in our DFT code (133 atoms): 15 s on one H100.", "the free atom in r²SCAN, in our DFT code (1 atoms): 21 s on 8 vCPUs (AMD EPYC).", "the free atom in r²SCAN+rVV10, in our DFT code (1 atoms): 31 s on 8 vCPUs (AMD EPYC).", "the free atom in PBEsol, in our DFT code (1 atoms): 10 s on 8 vCPUs (AMD EPYC).", "the free atom in HSE06, in our DFT code (1 atoms): 35 s on 8 vCPUs (AMD EPYC).", "the free atom in DD-PBE0, in our DFT code (1 atoms): 31 s on 8 vCPUs (AMD EPYC).", "the guest's own crystal, relaxed in r²SCAN, in our DFT code (1 atoms): 8 s on 8 vCPUs (AMD EPYC).", "the guest's own crystal, relaxed in r²SCAN+rVV10, in our DFT code (1 atoms): 10 s on 8 vCPUs (AMD EPYC).", "the guest's own crystal, relaxed in PBEsol, in our DFT code (1 atoms): 7 s on 8 vCPUs (AMD EPYC)."]}